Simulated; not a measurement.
{"formula": "AcBeBrF4", "space_group": "C2/m", "property": "orbital make-up of the electronic states", "method": {"name": "r²SCAN, with Löwdin's projections of the states", "program": "our DFT code", "known_error": "In our tests on 61 crystals, our DFT code and VASP agreed within 0.05 eV on a centre and 1 point on a share nine times in ten, but another choice of orbitals often changes a share by 10 to 60% of itself, and typically moves a centre by 0.1 eV, or by 0.3 for an early metal's d and 0.7 for a metal's p."}, "notes": ["Our DFT code projects the states on free atoms' orbitals, made orthogonal by Löwdin's method, and our own script averages over energy, so counts and shares are approximate.", "A shell's centre is the mean energy of the middle 80% of its filled states, over all its element's atoms, and its marks are the means around their 10% and 90% points. Its count includes its share of the bonds, so a formally empty shell has one too.", "What a shell has below the lowest energy that is counted, as in the 2s bands of N, O and F, is left out, so its count can be short.", "Energies are from the valence-band top, and states are counted down to −12 eV. A shell may have gaps between its marks, so its centre is a mean and needn't be a level. Weight in a distant band can pull a mark far out, and the centre too.", "The shares of the highest filled and the lowest empty state are means over any states that are degenerate with them. Those within 0.3 eV can differ, since a flatter band nearby can outweigh that state.", "The d shell of Ac is wide enough to take in part of the neighbours' states, so its weight in the filled states can be too high.", "The f shell of Ac is empty in the free atom, so its count is mixed in from other states, and its weight in the filled states depends much on the projection.", "r²SCAN puts the empty f levels of Ac too low, so their share of the lowest empty states can be too high.", "These states are calculated without spin–orbit coupling, which would split Br 4p.", "The remaining notes are on the crystal's structure and ground state.", "The gap of a halide in r²SCAN is typically 25 to 35% too narrow, by our tests."], "caution": "Some of these results are doubtful; see the notes after them.", "structure": {"cell": {"a": 10.466, "b": 7.269, "c": 6.909, "beta": 102.79}, "sites": [["Be", "4i", 0.1293, 0, 0.2507], ["Ac", "4i", 0.2567, 0, 0.8348], ["Br", "4i", 0.4622, 0, 0.2435], ["F", "4i", 0.0184, 0, 0.7724], ["F", "4i", 0.1998, 0, 0.4701], ["F", "8j", 0.1749, 0.1684, 0.1333]], "relaxed_in": "r²SCAN", "starting_structure": "a calculated one from the Alexandria database"}, "values": {"filled_shells": {"Ac 6d": {"electrons_per_atom": 0.9, "centre_eV": -4.36, "lower_mark_eV": -6.6, "upper_mark_eV": -1.1}, "Ac 5f": {"electrons_per_atom": 0.4, "centre_eV": -3.95, "lower_mark_eV": -6.4, "upper_mark_eV": -1.0}, "Br 4p": {"electrons_per_atom": 5.3, "centre_eV": -1.27, "lower_mark_eV": -2.0, "upper_mark_eV": -0.5}, "F 2p": {"electrons_per_atom": 5.5, "centre_eV": -5.05, "lower_mark_eV": -6.6, "upper_mark_eV": -3.9}}, "shares_within_0.3_eV_of_the_valence_band_top_percent": {"Br 4p": 92, "Ac 6d": 3, "Ac 5f": 2, "F 2p": 1, "the rest": 2}, "shares_within_0.3_eV_of_the_conduction_band_bottom_percent": {"Ac 5f": 4, "Ac 6d": 3, "F 2p": 1, "Br 4p": 1, "the rest": 91}, "shares_of_the_highest_filled_state_percent": {"Br 4p": 93, "Ac 6d": 3, "Ac 5f": 2, "F 2p": 1, "the rest": 2}, "shares_of_the_lowest_empty_state_percent": {"Ac 5f": 3, "Ac 6d": 2, "the rest": 94}}, "ground_state": {"method": "r²SCAN", "program": "our DFT code", "energy_above_hull_meV_per_atom": 63, "magnetic_order": "none"}, "notes_on_the_results": {"notes": ["The rest of the states lies in shells that aren't named, such as most elements' outer s, or in no orbital, as between the atoms. At the conduction-band bottom it is so large that the named shells are a poor description. Most metals' empty p shells aren't projected on, so their neighbours' counts and shares take in part of that weight."]}, "run_times": {"this_property": ["Our DFT code, r²SCAN single point with density of states (14 atoms, 100 k-points, 900-point k-mesh for the density of states): 94 s on 16 vCPUs (Intel Xeon)."]}}